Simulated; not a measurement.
{"material": "amorphous SiO₂/largely crystalline HfO₂ with an oxide layer of 75% Sn and 25% Lu", "family": "dipole layers between amorphous silica and largely crystalline hafnia", "design": {"dopant": "Lu", "codopant": "Sn", "share": 75}, "added_cations_1e14_per_cm2": {"Lu": 1.81, "Sn": 5.44}, "method": "Learned potentials made this structure. NEP89 quenched the two films, and PET-MAD relaxed them, and then, with every mass set to 25 u, melted the middle of the stack at 5000 K, held it at 3200 K for 4.5 ps, cooled it to 1400 K in 9 ps and then to 100 K, and relaxed it. r²SCAN at 500 eV (PAW, Γ point, dipole correction) then relaxed it for up to 12 steps, towards 0.12 eV/Å. Atoms tagged 0 stayed where the potentials put them, and those tagged 2 moved as one body. The undoped stacks' and crystalline oxides' values were calculated beforehand in the DFT code, with the same PAW files. A threshold shift is the vacuum step of a blank, which is the same stack with a layer of HfO₂, less this stack's.", "check_against_measurements": "This method missed its check: for six elements, differences between mean shifts were 0.32 V off, where 0.25 was allowed and predicting no change gives 0.44. That supports a large change's direction, and not its size. The other quantities are unchecked. No measured shift was compared for Lu. No measured shift was compared for Sn.", "limits": "There is no silicon channel, gate metal or fixed charge, and the layer was put at the interface by hand. The potentials have no explicit long-range electrostatics. PET-MAD's energies favour large dipoles more than r²SCAN's do, so it probably exaggerates differences between layers. The slab's free faces can set its gap. The melt's height is fixed by an assumed volume for each oxide, which the added thickness mostly repeats.", "note": "This is one small glass. Its step scatters from glass to glass by 0.6 to 1.2 V, depending on the layer, so only the mean of many is a prediction. A state's shares are as the DFT code divides it among the atoms, and another division would give other shares.", "zero_of_the_shifts": "The blank only adds HfO₂ to HfO₂, which should shift nothing, yet its vacuum step lies 0.26 ± 0.05 V from that of the stack with no layer, for an unknown cause. So the zero of these shifts is unsure by about that much, and those from the blank were mostly more negative than the measured ones. This layer's mean shift is negative from the blank and positive from the stack with no layer, so the calculation doesn't show which way it moves a threshold.", "threshold_shift_of_all_cells_V": {"mean": -0.09, "standard_error": 0.071, "cells": 122, "mean_from_the_stack_with_no_layer": 0.162}, "r2SCAN": {"vacuum_step_hafnia_less_silica_eV": -1.084, "slab_gap_eV": 2.61, "highest_filled_state_shares": {"O": 0.95, "Si": 0.0, "Hf": 0.03, "Sn": 0.01, "Lu": 0.01}, "lowest_empty_state_shares": {"O": 0.56, "Si": 0.04, "Hf": 0.01, "Sn": 0.38, "Lu": 0.01}, "threshold_shift_V": 0.31, "largest_force_left_eV_per_angstrom": 0.102, "dopants": {"Lu": {"effective_coordination_number": 5.56, "oxygen_bond_angstrom": 2.248, "share_of_its_oxygens_on_Si": 0.27, "share_of_its_oxygens_on_Hf": 0.64}, "Sn": {"effective_coordination_number": 4.61, "oxygen_bond_angstrom": 2.012, "share_of_its_oxygens_on_Si": 0.5, "share_of_its_oxygens_on_Hf": 0.42}}, "Si_O_Si_bridges": 41, "oxygens_on_one_Si": 14, "O_O_bonds": 0}, "structure_from_the_learned_potentials": {"cell_angstrom": [10.5, 10.5, 29.0], "elements": "O O O O O O Si O O O O Si O Si O O O O O O Si Si O O O Si O O Si Si O O Si O O O Si Si O O O Si O Si O Si O O O O O Si Si Si O O Si Si O Si O Si O Si O O O Si O O O Si O O O Hf O O O Hf Hf Hf O O O Hf Hf O O O O O O O O O O O Hf O O Hf O Hf O Hf O O Hf Hf O O Hf O O Hf Hf Hf O O O O O Hf Hf Hf O O O O O O Hf O O O Hf Hf O O Hf Hf O O O Sn O O O Lu O Sn O O O Lu Sn O O O O Sn Sn O O Sn O", "tags": "10001101011011010100010001101011110100110100101110011000110110110010001012112222121121221212222111111221211221212112211222212111121221121112221211111111111111111111111", "positions_angstrom": [[10.202, 6.868, 12.639], [0.661, 9.747, 8.042], [6.392, 0.08, 5.777], [7.056, 6.276, 7.667], [6.724, 5.784, 12.304], [6.922, 4.478, 9.934], [3.548, 4.322, 8.289], [6.607, 3.181, 12.203], [1.014, 5.761, 5.419], [1.823, 9.326, 10.569], [5.777, 5.984, 14.794], [2.032, 4.522, 5.718], [2.951, 7.164, 11.47], [7.761, 9.113, 9.415], [0.21, 8.219, 5.924], [8.352, 10.452, 10.096], [8.786, 9.761, 6.767], [3.135, 5.351, 9.551], [6.623, 9.384, 8.192], [3.448, 2.837, 8.936], [7.683, 5.137, 8.598], [1.359, 4.818, 15.267], [4.848, 4.446, 7.32], [6.923, 8.059, 5.842], [3.56, 4.6, 5.066], [9.954, 6.912, 9.2], [6.148, 2.47, 14.742], [0.083, 6.417, 7.831], [1.513, 10.298, 9.325], [8.781, 2.547, 7.792], [9.099, 8.281, 9.026], [1.24, 5.005, 11.551], [2.961, 8.793, 11.594], [9.41, 1.473, 11.991], [0.452, 0.403, 5.664], [8.818, 2.266, 9.394], [10.4, 6.648, 6.221], [6.131, 1.59, 6.345], [8.83, 5.844, 9.576], [2.101, 6.24, 15.364], [1.228, 3.154, 5.269], [10.406, 5.246, 12.508], [7.602, 1.926, 6.904], [0.953, 1.858, 6.23], [0.815, 6.954, 10.05], [5.069, 4.354, 5.713], [9.084, 9.302, 13.095], [6.961, 8.376, 10.603], [2.374, 3.499, 15.307], [2.431, 1.623, 6.84], [10.278, 2.245, 7.284], [9.429, 1.138, 10.415], [7.384, 4.496, 11.556], [3.51, 1.493, 8.032], [5.62, 2.829, 5.393], [5.017, 1.381, 7.498], [6.678, 6.702, 13.643], [5.904, 2.053, 13.147], [8.871, 6.285, 5.734], [2.07, 6.071, 10.607], [0.488, 0.9, 9.952], [7.275, 6.494, 6.076], [8.173, 7.017, 14.183], [9.506, 7.852, 13.75], [2.263, 4.556, 7.33], [8.531, 4.134, 7.66], [4.356, 9.541, 11.265], [10.399, 9.663, 6.597], [6.222, 5.468, 5.321], [3.064, 0.186, 8.841], [3.614, 8.426, 16.405], [7.186, 9.444, 6.656], [2.611, 9.465, 18.968], [3.991, 10.199, 23.921], [5.824, 6.734, 18.252], [9.202, 7.966, 19.669], [9.227, 2.553, 21.92], [7.487, 7.759, 23.876], [7.493, 10.202, 23.924], [5.738, 3.8, 23.504], [5.677, 2.223, 19.526], [7.49, 1.142, 22.399], [7.546, 1.625, 20.242], [7.466, 4.136, 16.679], [3.989, 2.506, 23.871], [0.601, 10.313, 18.536], [3.993, 6.387, 22.398], [9.24, 0.023, 22.11], [6.666, 8.417, 16.381], [3.988, 4.95, 23.929], [7.543, 9.196, 19.573], [2.233, 2.546, 21.919], [0.493, 4.946, 23.934], [9.235, 7.8, 21.918], [5.742, 0.024, 22.107], [5.331, 9.639, 18.407], [0.368, 4.704, 13.976], [5.893, 8.104, 13.4], [2.33, 2.388, 19.834], [7.438, 6.699, 20.239], [9.926, 1.578, 17.897], [5.743, 9.052, 23.496], [5.736, 2.55, 21.916], [4.269, 5.306, 18.908], [7.488, 4.951, 23.933], [9.395, 2.405, 19.701], [4.395, 5.137, 16.913], [0.483, 2.504, 23.874], [9.237, 3.801, 23.508], [5.897, 8.127, 19.806], [5.742, 5.271, 22.114], [7.039, 1.38, 17.714], [7.49, 6.39, 22.404], [6.124, 4.167, 19.211], [9.0, 4.532, 11.98], [2.244, 9.049, 23.497], [0.494, 6.384, 22.401], [7.46, 9.862, 17.429], [9.088, 6.57, 18.161], [2.249, 7.796, 21.912], [7.483, 2.508, 23.877], [3.997, 7.757, 23.869], [9.242, 5.274, 22.122], [2.03, 7.686, 19.728], [3.99, 1.138, 22.396], [0.313, 5.348, 18.5], [0.323, 6.498, 20.279], [3.829, 3.664, 19.866], [0.517, 1.182, 20.264], [0.499, 7.755, 23.868], [4.062, 6.977, 20.201], [2.242, 5.268, 22.111], [9.241, 9.053, 23.502], [3.626, 0.939, 15.62], [8.974, 4.228, 19.094], [0.491, 10.196, 23.927], [7.512, 5.292, 18.261], [3.646, 0.003, 17.525], [4.041, 1.175, 20.289], [2.238, 0.02, 22.108], [0.489, 1.136, 22.401], [2.239, 3.8, 23.504], [8.163, 0.283, 15.559], [5.743, 7.799, 21.912], [0.391, 9.013, 20.093], [1.575, 8.032, 16.105], [10.456, 8.184, 14.999], [0.796, 3.642, 19.525], [9.472, 2.38, 14.966], [4.412, 3.149, 15.994], [1.502, 10.013, 16.644], [9.425, 0.641, 13.818], [6.653, 0.627, 12.836], [2.611, 9.301, 13.132], [4.581, 1.973, 17.76], [0.828, 2.073, 16.224], [6.152, 9.416, 12.017], [2.072, 1.42, 18.06], [0.491, 4.441, 16.637], [2.34, 5.759, 18.805], [9.368, 9.387, 18.0], [7.796, 2.272, 16.073], [5.148, 7.123, 16.282], [0.955, 7.51, 17.909], [0.974, 0.998, 14.229], [2.884, 0.619, 13.832], [4.269, 1.843, 12.996]]}, "structure_after_r2SCAN": {"cell_angstrom": [10.5, 10.5, 29.0], "elements": "O O O O O O Si O O O O Si O Si O O O O O O Si Si O O O Si O O Si Si O O Si O O O Si Si O O O Si O Si O Si O O O O O Si Si Si O O Si Si O Si O Si O Si O O O Si O O O Si O O O Hf O O O Hf Hf Hf O O O Hf Hf O O O O O O O O O O O Hf O O Hf O Hf O Hf O O Hf Hf O O Hf O O Hf Hf Hf O O O O O Hf Hf Hf O O O O O O Hf O O O Hf Hf O O Hf Hf O O O Sn O O O Lu O Sn O O O Lu Sn O O O O Sn Sn O O Sn O", "tags": "10001101011011010100010001101011110100110100101110011000110110110010001012112222121121221212222111111221211221212112211222212111121221121112221211111111111111111111111", "positions_angstrom": [[9.8, 6.594, 12.306], [0.661, 9.747, 8.042], [6.392, 0.08, 5.777], [7.056, 6.276, 7.667], [6.518, 5.453, 12.158], [6.804, 4.378, 9.758], [3.548, 4.322, 8.289], [6.345, 2.879, 11.885], [1.014, 5.761, 5.419], [1.879, 9.213, 10.502], [5.492, 5.589, 14.611], [2.032, 4.522, 5.718], [2.835, 6.956, 11.508], [7.733, 9.015, 9.376], [0.21, 8.219, 5.924], [8.345, 10.346, 10.022], [8.786, 9.761, 6.767], [3.107, 5.326, 9.536], [6.623, 9.384, 8.192], [3.448, 2.837, 8.936], [7.683, 5.137, 8.598], [1.074, 4.556, 14.914], [4.848, 4.446, 7.32], [6.923, 8.059, 5.842], [3.56, 4.6, 5.066], [9.924, 6.883, 9.19], [5.881, 2.224, 14.448], [0.083, 6.417, 7.831], [1.534, 10.246, 9.323], [8.781, 2.547, 7.792], [9.072, 8.222, 8.932], [1.016, 4.826, 11.301], [2.954, 8.58, 11.55], [9.256, 1.306, 11.916], [0.452, 0.403, 5.664], [8.811, 2.203, 9.373], [10.4, 6.648, 6.221], [6.131, 1.59, 6.345], [8.808, 5.807, 9.597], [1.758, 6.007, 14.967], [1.228, 3.154, 5.269], [10.13, 4.987, 12.202], [7.602, 1.926, 6.904], [0.953, 1.858, 6.23], [0.778, 6.951, 10.04], [5.069, 4.354, 5.713], [8.475, 8.969, 12.818], [6.953, 8.173, 10.493], [2.079, 3.24, 14.914], [2.431, 1.623, 6.84], [10.278, 2.245, 7.284], [9.396, 1.032, 10.347], [7.169, 4.201, 11.368], [3.51, 1.493, 8.032], [5.62, 2.829, 5.393], [5.017, 1.381, 7.498], [6.431, 6.319, 13.512], [5.662, 1.78, 12.874], [8.871, 6.285, 5.734], [1.962, 5.956, 10.552], [0.49, 0.814, 9.997], [7.275, 6.494, 6.076], [7.929, 6.645, 14.056], [9.124, 7.554, 13.434], [2.263, 4.556, 7.33], [8.531, 4.134, 7.66], [4.385, 9.248, 11.259], [10.399, 9.663, 6.597], [6.222, 5.468, 5.321], [3.064, 0.186, 8.841], [3.225, 8.167, 16.054], [7.186, 9.444, 6.656], [2.161, 9.154, 18.58], [3.533, 9.872, 23.504], [5.375, 6.446, 17.875], [8.761, 7.657, 19.266], [8.77, 2.225, 21.503], [7.03, 7.432, 23.459], [7.035, 9.874, 23.507], [5.281, 3.473, 23.087], [5.226, 1.949, 19.18], [7.032, 0.814, 21.982], [7.107, 1.32, 19.828], [7.066, 3.813, 16.363], [3.531, 2.179, 23.454], [0.154, 10.011, 18.146], [3.536, 6.059, 21.981], [8.783, -0.305, 21.693], [6.218, 8.139, 16.037], [3.53, 4.622, 23.512], [7.1, 8.874, 19.171], [1.776, 2.219, 21.502], [0.036, 4.619, 23.517], [8.778, 7.473, 21.501], [5.285, -0.304, 21.69], [4.892, 9.368, 18.07], [0.053, 4.44, 13.663], [5.658, 7.722, 13.271], [1.901, 2.132, 19.441], [6.992, 6.384, 19.832], [9.421, 1.333, 17.472], [5.285, 8.724, 23.079], [5.278, 2.222, 21.499], [3.816, 5.006, 18.543], [7.031, 4.624, 23.516], [8.956, 2.127, 19.311], [3.917, 4.874, 16.556], [0.026, 2.177, 23.457], [8.78, 3.474, 23.091], [5.438, 7.83, 19.42], [5.284, 4.943, 21.697], [6.51, 1.056, 17.311], [7.032, 6.062, 21.987], [5.672, 3.877, 18.829], [8.777, 4.182, 11.728], [1.786, 8.721, 23.08], [0.036, 6.056, 21.984], [7.007, 9.566, 17.093], [8.65, 6.282, 17.742], [1.792, 7.468, 21.495], [7.025, 2.18, 23.46], [3.54, 7.43, 23.452], [8.784, 4.946, 21.704], [1.584, 7.38, 19.321], [3.532, 0.81, 21.979], [-0.132, 5.057, 18.098], [-0.137, 6.199, 19.858], [3.385, 3.411, 19.595], [0.064, 0.879, 19.847], [0.041, 7.427, 23.451], [3.618, 6.677, 19.797], [1.784, 4.941, 21.694], [8.783, 8.725, 23.084], [3.312, 0.715, 15.334], [8.531, 3.962, 18.745], [0.034, 9.868, 23.51], [7.07, 5.014, 17.908], [3.222, -0.239, 17.212], [3.571, 0.857, 19.868], [1.781, -0.307, 21.691], [0.032, 0.809, 21.984], [1.782, 3.472, 23.087], [7.819, -0.041, 15.251], [5.285, 7.471, 21.495], [-0.048, 8.702, 19.687], [1.22, 7.795, 15.706], [10.186, 8.105, 14.498], [0.341, 3.335, 19.108], [9.121, 2.089, 14.687], [4.126, 2.9, 15.646], [1.116, 9.744, 16.281], [9.058, 0.32, 13.605], [6.524, 0.408, 12.663], [2.5, 9.062, 13.059], [4.081, 1.802, 17.465], [0.484, 1.839, 15.868], [6.202, 9.083, 12.023], [1.606, 1.133, 17.69], [0.189, 4.154, 16.261], [1.887, 5.441, 18.445], [8.936, 9.086, 17.615], [7.489, 1.961, 15.82], [4.708, 6.838, 15.931], [0.543, 7.193, 17.469], [0.658, 0.718, 13.927], [2.587, 0.445, 13.548], [4.036, 1.568, 12.7]]}, "run_times": ["melt and quench of 2 cells with the learned potential PET-MAD, 64 runs (167 atoms): 2,305 to 6,877 s each on 4 vCPUs (AMD EPYC, Intel Xeon).", "r²SCAN relaxation, 128 runs (167 atoms): 154 to 1,148 s each on 16 vCPUs (AMD EPYC, Intel Xeon).", "HSE06 single point, 4 runs (167 atoms): 559 to 958 s each on 16 vCPUs (AMD EPYC, Intel Xeon)."]}